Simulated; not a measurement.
{"formula": "NiPd3Zn", "space_group": "C2/c", "property": "electric field gradients and quadrupole couplings", "method": {"name": "r²SCAN", "program": "our DFT code", "known_error": "In our tests on 74 crystals, none a known magnet or with a U, 83 quadrupole couplings lay typically 10% from the measured ones, but small ones can be far off, and in four salts with nearly degenerate d orbitals Fe's Mössbauer splittings were mostly 1.6 to 3 times too large."}, "notes": ["The gradients are for atoms at rest. Vzz is the tensor's principal value of largest size. A coupling is the size of eQVzz/h, for the isotope's tabulated quadrupole moment Q (Stone, IAEA, INDC(NDS)-0833, 2021). A site's number counts its element's sites in the structure's order.", "The gradient at Ni is less sure than the known error says. In our repeats of gradients over 0.3 × 10²¹ V/m² that passed our other checks, our DFT code's and VASP's sizes differed by over a quarter at 17 of 48 sites of Ni and 12 of 44 of Ir, against 4% of all others.", "The gradients are those of the magnetic state, whose order, uneven filling of the orbitals or slight distortion can give a site a gradient or an asymmetry that the structure's symmetry forbids. Where it makes a site's atoms differ, the largest is given. An NQR line leaves out the hyperfine field of that order, which would split it.", "The remaining notes are on the crystal's structure and ground state.", "r²SCAN can give a metal moments that are too large, or that the real one lacks, and can choose the wrong order."], "caution": "Some of these results are doubtful; see the notes after them.", "values": {"sites": {"Ni": {"Vzz_1e21_V_per_m2": 2.11, "asymmetry": 0.6, "isotope": "61Ni", "quadrupole_coupling_size_MHz": 8.26, "highest_NQR_line_MHz": 4.37}, "Pd1": {"Vzz_1e21_V_per_m2": 1.41, "asymmetry": 0.73, "isotope": "105Pd", "quadrupole_coupling_size_MHz": 22.5, "highest_NQR_line_MHz": 6.22}, "Pd2": {"Vzz_1e21_V_per_m2": 4.48, "asymmetry": 0.3, "isotope": "105Pd", "quadrupole_coupling_size_MHz": 71.4, "highest_NQR_line_MHz": 21.1}, "Pd3": {"Vzz_1e21_V_per_m2": -2.25, "asymmetry": 0.27, "isotope": "105Pd", "quadrupole_coupling_size_MHz": 35.9, "highest_NQR_line_MHz": 10.6}, "Zn": {"Vzz_1e21_V_per_m2": -1.73, "asymmetry": 0.31, "Vzz_axis": "at 44° to its shortest bond (to Pd)", "isotope": "67Zn", "quadrupole_coupling_size_MHz": 5.09, "highest_NQR_line_MHz": 1.5}}}, "structure": {"cell": {"a": 4.48, "b": 14.137, "c": 4.472, "beta": 102.6}, "sites": [["Ni", "4e", 0, 0.1492, 0.25], ["Pd", "4e", 0, 0.5579, 0.25], ["Pd", "4e", 0, 0.7519, 0.25], ["Pd", "4e", 0, 0.9447, 0.25], ["Zn", "4e", 0, 0.3485, 0.25]], "relaxed_in": "r²SCAN", "starting_structure": "a calculated one from the Alexandria database"}, "ground_state": {"method": "r²SCAN", "program": "our DFT code", "energy_above_hull_meV_per_atom": 60, "magnetic_order": "ferromagnetic"}, "notes_on_the_results": {"notes": ["The gradient at Pd1, Pd2 and Pd3 is what is left of large parts that cancel. In our repeats of gradients over 0.3 × 10²¹ V/m² that passed our other checks, our DFT code's and VASP's sizes differed by over a quarter at 3 of 36 sites of Pd and 12 of 55 of Pt.", "At Ni, Pd1, Pd2 and Pd3, a coarser mesh of k-points may change the gradient by up to a quarter, or by 0.04 × 10²¹ V/m² where it is small."]}, "run_times": {"this_property": ["Our DFT code, r²SCAN single point with electric field gradients, 2 runs (10 atoms, spin-polarised): 4.6 min (1,512 k-points) and 8.1 min (3,240 k-points) on 16 vCPUs (Intel Xeon)."]}}